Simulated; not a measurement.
{"formula": "Ni8RhPt2", "space_group": "C2/m", "property": "magnetic ground state among collinear orders", "method": {"name": "r²SCAN", "program": "dft", "known_error": "On metals of V to Ni other than oxides and halides in our tests, it told rightly whether a magnet has a net moment or is an antiferromagnet in 82 of 96, made strong magnets' net moments 14% too large on average, and gave moments to 13 of 22 that have no magnetic order. Its competing phases and elements may have used any of our builds. Put on one zero, their energies agreed within 0.13 meV per atom in nine of ten, but about one magnetic run in fifty ended in another state."}, "notes": ["The moments are spins alone, and a site's is that within a sphere whose radius is about 0.4 of its atom's shortest bond.", "A label such as Ni1 counts that element's sites, in the structure's order.", "The values with spin–orbit coupling rest on a further run, with no atom moved and the spins started along c. All the others leave it out.", "Moments that are too large can reverse the polarisation's sign, as they do in iron.", "In our tests r²SCAN made most magnetic metals' net moments too large, a few by over half. A weak moment can be several times too large, and even a large one may not be real.", "The magnetic orders were compared without spin–orbit coupling, which is strong on Rh, and can change which is lowest."], "caution": "Some of these results are doubtful; see the notes after them.", "structure": {"cell": {"a": 13.017, "b": 3.636, "c": 5.729, "beta": 105.62}, "sites": [["Ni", "4i", 0.0862, 0, 0.4533], ["Ni", "4i", 0.1791, 0, 0.9104], ["Ni", "4i", 0.3656, 0, 0.8243], ["Ni", "4i", 0.4581, 0, 0.2749], ["Rh", "2a", 0, 0, 0], ["Pt", "4i", 0.2767, 0, 0.3554]], "relaxed_in": "r²SCAN", "starting_structure": "a calculated one from the Alexandria database"}, "values": {"magnetic_order": "ferromagnetic", "kind_of_order_is_decided_in_this_method": true, "net_moment_μB_per_formula_unit": 8.18, "magnetisation_T": 0.73, "site_moments_μB": {"Ni1": 0.89, "Ni2": 0.89, "Ni3": 0.88, "Ni4": 0.93, "Rh": 0.9, "Pt": 0.36}, "spin_polarisation_at_fermi_level_percent": -74, "with_spin_orbit": {"sizes_of_spin_moments_μB": {"Ni": 0.89, "Rh": 0.9, "Pt": 0.36}, "net_spin_moment_μB_per_formula_unit": 8.14}, "without_it_on_the_same_k_points": {"sizes_of_spin_moments_μB": {"Ni": 0.91, "Rh": 0.91, "Pt": 0.37}, "net_spin_moment_μB_per_formula_unit": 8.29}, "list_of_orders": [{"order": "parallel spins", "energy_meV_per_magnetic_atom": 0}, {"order": "no moments", "energy_meV_per_magnetic_atom": 121}]}, "ground_state": {"method": "r²SCAN", "program": "dft", "energy_above_hull_meV_per_atom": 18}, "notes_on_the_results": {"notes": ["By their coarse meshes of k-points, the list's energies can be several meV off.", "The polarisation is averaged over about 0.1 eV, and is negative since it favours the minority spin.", "This is the lowest state found from 13 collinear starts. The list's distances and energies, per Ni or Rh atom, are from rougher runs with fewer k-points, on the structure relaxed from parallel spins. With the two compared states relaxed and with the full k-points, the best other state lies 117 meV per Ni or Rh atom higher."]}}